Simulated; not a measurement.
{"formula": "RbBS3", "space_group": "P2_1/c", "property": "refractive index and optical absorption", "method": {"name": "r²SCAN by independent particles, moved to HSE06's gap, without excitons, local fields, phonons or spin–orbit coupling", "program": "dft", "known_error": "In our tests on 54 crystals with direct gaps over 1.2 eV, it missed the refractive index measured below the gap by 3% on average, while Abbe numbers were about a quarter too high, and absorption near the edge was often only half the measured."}, "notes": ["The onsets share the error of HSE06's gap. In our tests on 150 semiconductors to which it gave 1 to 4 eV, HSE06 missed the measured gap by 0.3 eV on average, and was up to about 1 eV too narrow in ionic ones.", "Coordinates of k are in the reciprocal axes of the conventional cell.", "The remaining notes are on the crystal's structure and ground state.", "The gap in r²SCAN is typically 20 to 30% too narrow, by our tests."], "structure": {"cell": {"a": 7.128, "b": 11.925, "c": 5.83, "beta": 105.04}, "sites": [["Rb", "4e", 0.2412, 0.0802, 0.2976], ["B", "4e", 0.2084, 0.7317, 0.1839], ["S", "4e", 0.0557, 0.6962, 0.8731], ["S", "4e", 0.31, 0.5972, 0.348], ["S", "4e", 0.4337, 0.6772, 0.6689]], "relaxed_in": "r²SCAN", "starting_structure": "a measured one from the Crystallography Open Database"}, "values": {"refractive_index_at_long_wavelengths": 2.0, "electronic_permittivity": 4.02, "refractive_index_at_589_nm": 2.06, "refractive_index_at_589_nm_by_polarisation": {"along a": 1.94, "along b": 1.99, "perpendicular to the ab plane": 2.24}, "birefringence_at_long_wavelengths": 0.255, "birefringence_at_589_nm": 0.295, "abbe_number": 23, "onset_of_direct_absorption_at_1_per_μm_eV": 3.72, "onset_above_band_gap_eV": 0.25, "onset_of_direct_absorption_at_10_per_μm_eV": 4.69, "direct_absorption_at_589_nm_per_μm": 0, "efficiency_of_an_ideal_solar_cell_0.5_μm_thick_by_direct_absorption_percent": 0.5}, "ground_state": {"method": "r²SCAN", "program": "dft", "energy_above_hull_meV_per_atom": 0, "magnetic_order": "none"}, "notes_on_the_results": {"notes": ["Every transition is moved up by 0.78 eV, which makes the least direct gap 3.57 eV, as in HSE06. The band gap in HSE06 is 3.47 eV, and without phonons nothing is absorbed between the two.", "The transition across r²SCAN's least direct gap, at a point near k = (0.01, 0, 0.27), is weak: its Kane energy 2|p|²/m is 0.03 eV, as a mean over polarisations. The first transition at that point whose mean Kane energy is 1 eV or more lies 2.30 eV higher.", "Some polarisation reaches 1 per μm at 3.65 eV, and at 3.84 eV all of them do, a spread of 0.19 eV. The first polarisation lies at 5° from c and the last nearly perpendicular to the bc plane, 82° apart.", "Up to 11 eV, the mean ε₂, smoothed, has peaks of 1.0 at 4.1 eV, 1.3 at 4.9 eV and 8.0 at 7.8 eV.", "The mean indices, the absorption, its onsets and the efficiency are from n and k averaged over the three principal polarisations, whose permittivities are the eigenvalues of the complex tensor. The electronic permittivity is the mean of those eigenvalues in the static limit, and so needn't be the mean index squared."]}, "run_times": {"this_property": ["HSE06 single point with band energies (20 atoms, 24 k-points, bands at 7 k-points): 23 s on 32 vCPUs (AMD EPYC).", "r²SCAN single point with independent-particle optics, 2 runs (20 atoms, 40 k-points): 24 s (1 k-point for the optics, 40 empty bands) and 10 min (88 empty bands) on 4 vCPUs (AMD EPYC).", "Together these used 55 vCPU-minutes."]}}